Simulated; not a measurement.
{"formula": "Eu2CuGe4O12", "space_group": "P-1", "property": "relaxed structure and formation energy", "method": {"name": "r²SCAN", "program": "dft", "known_error": "On oxides and halides in our tests, it missed measured formation enthalpies by 0.07 eV per atom and volumes by 1% on average. Its competing phases and elements may have used any of our builds. Put on one zero, their energies agreed within 0.13 meV per atom in nine of ten, but about one magnetic run in fifty ended in another state."}, "notes": ["A learned potential took the relaxation's first steps, and DFT finished it. No distortion of lower symmetry was looked for, except any that an order of spins or orbitals brings, so the crystal may be unstable against one.", "The hull is built from a list of measured and predicted phases of these elements, in the same method. Most of those were relaxed by a learned potential and then loosely by DFT, which in a few left the potential's cell as it was.", "In our tests the cohesive energies of 22 transition metals missed by 0.4 eV per atom on average, and a compound carries its elements' errors in proportion.", "A label such as Ge1 counts that element's sites, in the structure's order.", "Our list of phases has no other structure of this formula, so none was compared.", "r²SCAN puts Eu's filled 4f levels too high, which narrows the gap of a compound of divalent Eu or closes it, and its volume can be 5% too small. It also binds trivalent Eu too weakly, by about 0.6 eV for each Eu atom beyond its usual error, in our test against measurement. r²SCAN binds monovalent Cu in oxides too weakly against divalent Cu and the metal, by about 0.1 eV for each Cu atom in our test against measurement. So it makes Cu₂O unstable against CuO and Cu, though the real one is stable.", "Beside the open 4f shell of trivalent Ce, Eu or Yb, the gap in r²SCAN usually opens at the 4f levels, and was 4 to 8 times too narrow in our tests on five oxides.", "r²SCAN can choose the wrong magnetic order, or give one to a crystal that really has none."], "caution": "Some of these results are doubtful; see the notes after them.", "values": {"formation_energy_eV_per_atom": -2.077, "energy_above_hull_meV_per_atom": 34, "cohesive_energy_eV_per_atom": 5.12, "band_gap_eV": 0.29, "gap_is_direct": false, "least_direct_gap_eV": 0.31, "density_g_per_cm3": 5.47, "volume_Å3_per_atom": 13.58, "magnetic_order": "ferromagnetic", "kind_of_order_is_decided_in_this_method": false, "net_moment_μB_per_formula_unit": 13.0, "dimensions_of_bonding": 3, "is_polar": false, "nearest_neighbours_Å": {"Ge–O": 1.73, "Cu–O": 1.94, "Eu–O": 2.3}, "neighbours": {"Eu": "7 O at 2.30 to 2.64 Å", "Cu": "4 O (2 at 1.94 and 2 at 1.95 Å) [CuO₄ square, angles 85 to 95°]", "Ge1 and Ge2": "4 O at 1.73 to 1.80 Å [GeO₄ tetrahedron, angles 94 to 117°]", "O1 and O2": "1 Ge at 1.73 to 1.74 Å and 2 Eu at 2.32 to 2.41 Å", "O3 and O4": "1 Ge at 1.74 Å, 1 Cu at 1.94 to 1.95 Å (Ge–O–Cu 133 to 138°) and 1 Eu at 2.30 to 2.37 Å", "O5": "2 Ge at 1.76 and 1.77 Å (122° apart)", "O6": "2 Ge at 1.78 and 1.80 Å (142° apart) and 1 Eu at 2.64 Å"}, "shortest_distances_of_other_pairs_Å": {"Ge–Ge": 3.09, "Eu–Ge": 3.31, "Eu–Cu": 3.34, "Cu–Ge": 3.37, "Eu–Eu": 3.67}, "lowest_mixture_of_other_formulas": [{"formula": "Eu2Ge2O7", "space_group": "Fd-3m", "share_of_atoms": 0.579, "formation_energy_eV_per_atom": -2.515, "structure_is_by_analogy": true}, {"formula": "GeO2", "space_group": "P4_2/mnm", "share_of_atoms": 0.316, "formation_energy_eV_per_atom": -1.818, "structure_is_from": "the Materials Project"}, {"formula": "CuO", "space_group": "C2/c", "share_of_atoms": 0.105, "formation_energy_eV_per_atom": -0.771, "structure_is_from": "the Materials Project"}], "energy_above_that_mixture_meV_per_atom": 34}, "structure": {"cell": {"a": 4.922, "b": 7.318, "c": 8.033, "alpha": 66.46, "beta": 86.85, "gamma": 76.83}, "sites": [["Eu", "2i", 0.0466, 0.7698, 0.4529], ["Cu", "1a", 0, 0, 0], ["Ge", "2i", 0.4231, 0.3852, 0.7964], ["Ge", "2i", 0.4588, 0.1727, 0.2153], ["O", "2i", 0.2294, 0.4203, 0.6085], ["O", "2i", 0.2316, 0.069, 0.3812], ["O", "2i", 0.247, 0.7706, 0.1872], ["O", "2i", 0.25, 1.0024, 0.8036], ["O", "2i", 0.2634, 0.3072, 0.0068], ["O", "2i", 0.4186, 0.6526, 0.721]], "relaxed_in": "r²SCAN", "before_relaxation": {"source": "a calculated one from the Alexandria database", "space_group": "P-1", "cell": {"a": 4.908, "b": 7.432, "c": 8.284, "alpha": 66.53, "beta": 85.94, "gamma": 75.4}, "sites": [["Eu", "2i", 0.0468, 0.7694, 0.4506], ["Cu", "1a", 0, 0, 0], ["Ge", "2i", 0.4168, 0.3853, 0.803], ["Ge", "2i", 0.4506, 0.1801, 0.2114], ["O", "2i", 0.2283, 0.4172, 0.6189], ["O", "2i", 0.2324, 0.0699, 0.3775], ["O", "2i", 0.2453, 0.7792, 0.1789], ["O", "2i", 0.2491, 0.9982, 0.8116], ["O", "2i", 0.2497, 0.3148, 0.0083], ["O", "2i", 0.4297, 0.6482, 0.7236]]}}, "notes_on_the_results": {"notes": ["Another state ties with parallel spins, which are shown by convention.", "Through its 7 O, Eu shares edges with 2 Eu, 1 Cu and 1 Ge, and corners with 6 Ge. Through its 4 O, Cu shares edges with 2 Eu, and corners with 4 Ge. Through its 4 O, Ge1 shares an edge with 1 Eu, and corners with 2 Eu, 1 Cu and 2 Ge (Ge–O–Ge 122 to 142°). Through its 4 O, Ge2 shares corners with 4 Eu, 1 Cu and 2 Ge (Ge–O–Ge 122 to 142°).", "The formation energy is relative to distorted bcc Eu (antiferromagnetic in r²SCAN), fcc Cu, diamond Ge and O₂ molecules.", "Its Eu has a moment of about 6 μB, which marks it as trivalent, or nearly so. The real trivalent ion has no moment in its ground state, since its orbital moment, which is left out here, cancels its spin. r²SCAN also puts its one empty majority-spin 4f level at or just above the Fermi level, which closes any real gap or makes it far too narrow.", "The magnetic order is undecided, since the lowest states are too close to rank with confidence.", "The gap depends on the order: in r²SCAN and on the same k-points, another state, with opposed spins and no net moment, has a gap that is 0.05 eV wider.", "The band gap is indirect, from the zone-boundary point k = (0.5, 0, −0.5) to a point near k = (0.18, 0.19, −0.39). Both edges of the gap belong to the majority spin. The least direct gap within one spin lies at the zone-boundary point k = (0.5, 0, −0.5). Here k is in the reciprocal axes of the conventional cell."]}, "run_times": {"relaxation_and_ground_state": ["The learned potential PET-OMat, first guess at the structure, which DFT may not use (19 atoms): 12 s on 4 vCPUs (AMD EPYC).", "r²SCAN single point, 30 runs (spin-polarised): from 6 s (19 atoms, 60 k-points, light settings) to 2.6 min (38 atoms, 96 k-points) on 16 vCPUs, summing to 16 min.", "r²SCAN relaxation, 5 runs (spin-polarised): from 26 s (19 atoms, 72 k-points, 5 steps) to 2.3 min (38 atoms, 36 k-points, 7 steps) on 16 vCPUs, summing to 6.0 min.", "r²SCAN single point with band energies, 2 runs (19 atoms, 192 k-points, spin-polarised): 90 s (bands at 281 k-points) and 95 s (bands at 62 k-points) on 16 vCPUs (Intel Xeon).", "Together these used 6.7 vCPU-hours."]}}